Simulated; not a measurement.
{"formula": "TiFe2Pd6", "space_group": "Fmmm", "property": "orbital make-up of the electronic states", "method": {"name": "r²SCAN, with Löwdin's projections of the states", "program": "our DFT code", "known_error": "In our tests on 61 crystals, our DFT code and VASP agreed within 0.05 eV on a centre and 1 point on a share nine times in ten, but another choice of orbitals often changes a share by 10 to 60% of itself, and typically moves a centre by 0.1 eV, or by 0.3 for an early metal's d and 0.7 for a metal's p."}, "notes": ["Our DFT code projects the states on free atoms' orbitals, made orthogonal by Löwdin's method, and our own script averages over energy, so counts and shares are approximate.", "A shell's centre is the mean energy of the middle 80% of its filled states, over all its element's atoms, and its marks are the means around their 10% and 90% points. Its count includes its share of the bonds, so a formally empty shell has one too.", "Energies are from the Fermi level, and states are counted down to −12 eV, or −17 for Ti 3d. A shell may have gaps between its marks, so its centre is a mean and needn't be a level. Weight in a distant band can pull a mark far out, and the centre too.", "Densities of states are of both spins, and are converged to about 5%, except beside narrow peaks and in dips. Those at the Fermi level are averaged over about 0.1 eV, so beside a steep edge they take in its tail.", "The rest of the states lies in shells that aren't named, such as most elements' outer s, or in no orbital, as between the atoms. Most metals' empty p shells aren't projected on, so their neighbours' counts and shares take in part of that weight.", "The remaining notes are on the crystal's structure and ground state.", "r²SCAN puts the magnetic metals Cr, Fe and Co too low in energy beside many of their compounds, so one that has been made can seem unstable, most of all where that element is among its competing phases.", "r²SCAN can give a metal moments that are too large, or that the real one lacks, and can choose the wrong order."], "caution": "The crystal's structure or ground state is in some doubt; see the notes after the results.", "values": {"filled_shells": {"Ti 3d": {"electrons_per_atom": 2.7, "centre_eV": -2.86, "lower_mark_eV": -5.1, "upper_mark_eV": -0.4}, "Fe 3d": {"electrons_per_atom": 6.4, "centre_eV": -3.91, "lower_mark_eV": -5.5, "upper_mark_eV": -1.2}, "Pd 4d": {"electrons_per_atom": 9.3, "centre_eV": -3.21, "lower_mark_eV": -5.1, "upper_mark_eV": -1.4}}, "states_at_the_fermi_level_per_eV_per_atom": 0.5, "mean_states_per_eV_per_atom_in_ranges_from_the_fermi_level": {"−1.5 to 0 eV": 0.84, "−0.3 to 0 eV": 0.51, "0 to 0.3 eV": 0.55, "0 to 1.5 eV": 1.03}, "shares_at_the_fermi_level_percent": {"Fe 3d": 28, "Pd 4d": 27, "Ti 3d": 17, "the rest": 28}, "states_at_the_fermi_level_per_eV_per_atom_of_its_element": {"Ti 3d": 0.78, "Fe 3d": 0.62, "Pd 4d": 0.2}}, "structure": {"cell": {"a": 4.399, "b": 9.09, "c": 13.17}, "sites": [["Ti", "4a", 0, 0, 0], ["Fe", "8i", 0, 0, 0.3322], ["Pd", "8h", 0, 0.3455, 0], ["Pd", "16m", 0, 0.1539, 0.1662]], "relaxed_in": "r²SCAN", "starting_structure": "a calculated one from the Alexandria database"}, "ground_state": {"method": "r²SCAN", "program": "our DFT code", "energy_above_hull_meV_per_atom": 65, "magnetic_order": "ferromagnetic", "kind_of_order_is_decided_in_this_method": false}, "notes_on_the_results": {"notes": ["Within 1.5 eV of the Fermi level the density of states, per eV and atom and averaged over about 0.1 eV, is highest (1.84) at −1.40 eV. Within 1.5 eV of the Fermi level it is lowest (0.47) at −0.30 eV.", "The remaining notes are on the crystal's structure and ground state.", "The magnetic order is undecided, since the lowest states are too close to rank with confidence."]}, "run_times": {"this_property": ["Our DFT code, r²SCAN single point with density of states (9 atoms, 9×9×9 k-mesh, 17×17×17 k-mesh for the density of states, spin-polarised): 63 s on 16 vCPUs (AMD EPYC)."]}}